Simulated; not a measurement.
{"formula": "SrAg4P2", "space_group": "R-3m", "property": "band gap", "method": {"name": "HSE06, without phonons or spin–orbit coupling", "program": "dft", "known_error": "In our tests HSE06 closed several narrow gaps, of up to 0.3 eV, and an optical one of 0.75 eV. A zero can also be false where the real crystal has a lower symmetry."}, "structure": {"cell": {"a": 4.473, "c": 24.073}, "sites": [["Sr", "3a", 0, 0, 0], ["Ag", "6c", 0, 0, 0.1463], ["Ag", "6c", 0, 0, 0.4273], ["P", "6c", 0, 0, 0.2547]], "relaxed_in": "r²SCAN", "starting_structure": "a guess, made by putting other elements into another crystal's structure, and relaxing or resizing it with learned potentials"}, "values": {"band_gap_eV": 0.0}, "ground_state": {"method": "r²SCAN", "program": "dft", "energy_above_hull_meV_per_atom": 76, "band_gap_eV": 0.0, "magnetic_order": "none"}, "notes_on_the_results": {"notes": ["The valence and conduction bands overlap, by at least 0.04 eV."]}, "run_times": {"this_property": ["HSE06 single point with band energies (7 atoms, 108 k-points, bands at 3 k-points): 21 s on 16 vCPUs (Intel Xeon)."]}}